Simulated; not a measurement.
{"formula": "AgGaOS", "space_group": "P2_1/c", "property": "elastic stiffness", "method": {"name": "r²SCAN, from the stresses under small strains with the atoms relaxed, at 0 K", "program": "dft", "known_error": "In our tests of r²SCAN on semiconductors and insulators without moments, the bulk modulus was typically 6% from the measured one (167 crystals), and the shear modulus 4%, mostly too high (57)."}, "notes": ["The remaining notes are on the crystal's structure and ground state.", "r²SCAN puts Cu's and Ag's filled d levels too high, so such a compound's gap is typically 0.6 to 1.1 eV too narrow, and can close."], "caution": "Some of these results are doubtful; see the notes after them.", "values": {"bulk_modulus_GPa": null, "shear_modulus_GPa": null, "young_modulus_GPa": null, "poisson_ratio": null, "elastically_stable": null, "elastic_constants_GPa": null, "density_g_per_cm3": 5.11}, "structure": {"cell": {"a": 9.218, "b": 5.508, "c": 5.834, "beta": 98.09}, "sites": [["Ag", "4e", 0.0398, 0.2183, 0.3365], ["Ga", "4e", 0.3992, 0.0887, 0.3128], ["O", "4e", 0.4578, 0.1626, 0.6294], ["S", "4e", 0.1906, 0.5384, 0.6181]], "relaxed_in": "r²SCAN", "starting_structure": "a calculated one from the Open Quantum Materials Database"}, "ground_state": {"method": "r²SCAN", "program": "dft", "energy_above_hull_meV_per_atom": 103, "magnetic_order": "none"}, "notes_on_the_results": {"notes": ["A strain of about 1% moves atoms by up to 0.74 Å, and that cell ends about 3 meV per atom below the relaxed crystal. So the crystal is unstable, or only a small barrier keeps it from a lower structure, and there are no reliable elastic constants. Atoms of the site Ag move furthest, one of them roughly along [110], under the strain ε₂ = +1%, ε₄ = −0.2%, ε₆ = −1.5% (x along a and y in the plane of a and b).", "A linear fit to the stresses all the same gives, in GPa, C₁₁ = 89.7, C₁₂ = 33.0, C₁₃ = 26.9, C₂₂ = 52.8, C₂₃ = 40.5, C₃₃ = 91.7, C₄₄ = 31.2, C₅₅ = 16.0, C₆₆ = 4.9, C₁₅ = 19.8, C₂₅ = −1.8, C₃₅ = 6.5, C₄₆ = −13.5 (atoms relaxed under strains of about 1%, x along a and y in the plane of a and b). By those the crystal would be mechanically unstable. These numbers may be far off, and don't count as results.", "That fit includes the lower structure's stress, so its numbers aren't this crystal's.", "The remaining notes are on the crystal's structure and ground state.", "The crystal's relaxation began in space group P2_1 with 16 atoms in the primitive cell, and ended within 0.03 Å of the higher symmetry of space group P2_1/c.", "Started from a learned potential's guess instead, DFT relaxes the crystal into another form, with space group P2_1/c and 18.66 Å³ per atom, which is 7 meV per atom lower, and which the energy above the hull doesn't count."]}, "run_times": {"this_property": ["r²SCAN relaxation in a fixed cell for the elastic constants, 7 runs (16 atoms, 60 k-points): from 30 s (5 steps) to 2.5 min (11 steps) on 4 vCPUs, summing to 8.1 min.", "r²SCAN relaxation in a fixed cell for the elastic constants (16 atoms, 60 k-points, 11 steps): 55 s on 16 vCPUs (Intel Xeon).", "Together these used 47 vCPU-minutes."]}}